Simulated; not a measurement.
{"formula": "Ni3O4", "space_group": "C2/m", "property": "electric field gradients and quadrupole couplings", "method": {"name": "r²SCAN+U (U = 2.4 eV on Ni)", "program": "our DFT code", "known_error": "In our tests on 74 crystals, none a known magnet or with a U, 83 quadrupole couplings lay typically 10% from the measured ones, but small ones can be far off, and in four salts with nearly degenerate d orbitals Fe's Mössbauer splittings were mostly 1.6 to 3 times too large."}, "notes": ["The gradients are for atoms at rest. Vzz is the tensor's principal value of largest size. A coupling is the size of eQVzz/h, for the isotope's tabulated quadrupole moment Q (Stone, IAEA, INDC(NDS)-0833, 2021). A site's number counts its element's sites in the structure's order.", "The gradient at Ni1, Ni2, Ni3 and Ni4 is less sure than the known error says. In our repeats of gradients over 0.3 × 10²¹ V/m² that passed our other checks, our DFT code's and VASP's sizes differed by over a quarter at 17 of 48 sites of Ni and 12 of 44 of Ir, against 4% of all others.", "The gradients are those of the magnetic state, whose order, uneven filling of the orbitals or slight distortion can give a site a gradient or an asymmetry that the structure's symmetry forbids. Where it makes a site's atoms differ, the largest is given. An NQR line leaves out the hyperfine field of that order, which would split it.", "The remaining notes are on the crystal's structure and ground state.", "r²SCAN+U can choose the wrong magnetic order, or give one to a crystal that really has none."], "caution": "Some of these results are doubtful; see the notes after them.", "values": {"sites": {"Ni1": {"Vzz_1e21_V_per_m2": 0.56, "asymmetry": 0.69, "isotope": "61Ni", "quadrupole_coupling_size_MHz": 2.19, "highest_NQR_line_MHz": 1.18}, "Ni2": {"Vzz_1e21_V_per_m2": 1.37, "asymmetry": 0.94, "isotope": "61Ni", "quadrupole_coupling_size_MHz": 5.35, "highest_NQR_line_MHz": 3.04}, "Ni3": {"Vzz_1e21_V_per_m2": -2.57, "asymmetry": 0.09, "isotope": "61Ni", "quadrupole_coupling_size_MHz": 10.1, "highest_NQR_line_MHz": 5.04}, "Ni4": {"Vzz_1e21_V_per_m2": -4.59, "asymmetry": 0.15, "isotope": "61Ni", "quadrupole_coupling_size_MHz": 18.0, "highest_NQR_line_MHz": 9.03}, "O1": {"Vzz_1e21_V_per_m2": -5.89, "asymmetry": 0.68, "Vzz_axis": "towards a neighbouring Ni", "isotope": "17O", "quadrupole_coupling_size_MHz": 3.65, "highest_NQR_line_MHz": 1.02}, "O2": {"Vzz_1e21_V_per_m2": 2.96, "asymmetry": 0.95, "Vzz_axis": "along b", "isotope": "17O", "quadrupole_coupling_size_MHz": 1.83, "highest_NQR_line_MHz": 0.489}, "O3": {"Vzz_1e21_V_per_m2": -8.21, "asymmetry": 0.21, "Vzz_axis": "towards a neighbouring Ni", "isotope": "17O", "quadrupole_coupling_size_MHz": 5.08, "highest_NQR_line_MHz": 1.51}, "O4": {"Vzz_1e21_V_per_m2": 5.51, "asymmetry": 0.49, "Vzz_axis": "towards a neighbouring Ni", "isotope": "17O", "quadrupole_coupling_size_MHz": 3.41, "highest_NQR_line_MHz": 0.981}}}, "structure": {"cell": {"a": 19.115, "b": 2.834, "c": 5.093, "beta": 93.17}, "sites": [["Ni", "2a", 0, 0, 0], ["Ni", "2d", 0, 0.5, 0.5], ["Ni", "4i", 0.1258, 0, 0.3745], ["Ni", "4i", 0.2429, 0, 0.7501], ["O", "4i", 0.0518, 0, 0.6536], ["O", "4i", 0.2002, 0, 0.1116], ["O", "4i", 0.3092, 0, 0.4337], ["O", "4i", 0.4422, 0, 0.7836]], "relaxed_in": "r²SCAN+U (U = 2.4 eV on Ni)", "starting_structure": "a calculated one from the Materials Project"}, "ground_state": {"method": "r²SCAN+U", "program": "our DFT code", "energy_above_hull_meV_per_atom": 57, "magnetic_order": "ferrimagnetic", "kind_of_order_is_decided_in_this_method": false}, "notes_on_the_results": {"notes": ["By Löwdin's projections, O1's p orbital along the axis of Vzz holds 1.78 electrons, and the two across it 1.60 each on average; O3's p orbital along the axis of Vzz holds 1.83 electrons, and the two across it 1.65 each on average; O4's p orbital along the axis of Vzz holds 1.59 electrons, and the two across it 1.77 each on average. These counts move charge from anions to cations, so they compare only between sites with like neighbours, and to about 0.03 electron. In our tests an imbalance of under 0.2 electron followed the gradient poorly.", "At Ni1, Ni2, Ni3 and Ni4, a coarser mesh of k-points may change the gradient by up to a quarter, or by 0.04 × 10²¹ V/m² where it is small.", "Where the asymmetry is near 1, Vzz's sign and axis say little.", "The remaining notes are on the crystal's structure and ground state.", "Another structure of this formula, one built by analogy with a form of Mn₃O₄, in space group Fd-3m, lies 7 meV per atom below the crystal.", "The magnetic order is undecided, since the lowest states are too close to rank with confidence.", "The electrons with a U may settle in several states, and this is the lowest that a search found in this cell.", "The crystal comes out as a metal with its U, which suits insulators: a U favours moments, and an order of charges or orbitals that would open a gap can be missed."]}, "run_times": {"this_property": ["Our DFT code, r²SCAN+U single point with electric field gradients, 2 runs (14 atoms, spin-polarised): 75 s (640 k-points) and 2.4 min (1,620 k-points) on 16 vCPUs (AMD EPYC).", "Our DFT code, r²SCAN+U single point (14 atoms, 800 k-points, spin-polarised): 98 s on 16 vCPUs (AMD EPYC).", "Together these used 85 vCPU-minutes."]}}